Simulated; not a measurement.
{"formula": "Sr2Au2Ge", "space_group": "C2/m", "property": "orbital make-up of the electronic states", "method": {"name": "r²SCAN, with Löwdin's projections of the states", "program": "our DFT code", "known_error": "In our tests on 61 crystals, our DFT code and VASP agreed within 0.05 eV on a centre and 1 point on a share nine times in ten, but another choice of orbitals often changes a share by 10 to 60% of itself, and typically moves a centre by 0.1 eV, or by 0.3 for an early metal's d and 0.7 for a metal's p."}, "notes": ["Our DFT code projects the states on free atoms' orbitals, made orthogonal by Löwdin's method, and our own script averages over energy, so counts and shares are approximate.", "A shell's centre is the mean energy of the middle 80% of its filled states, over all its element's atoms, and its marks are the means around their 10% and 90% points. Its count includes its share of the bonds, so a formally empty shell has one too.", "Energies are from the Fermi level, and states are counted down to −12 eV, or −17 for Ge 4s and Ge 4p. A shell may have gaps between its marks, so its centre is a mean and needn't be a level. Weight in a distant band can pull a mark far out, and the centre too.", "Densities of states are of both spins, and are converged to about 5%, except beside narrow peaks and in dips. Those at the Fermi level are averaged over about 0.1 eV, so beside a steep edge they take in its tail.", "The rest of the states lies in shells that aren't named, such as most elements' outer s, or in no orbital, as between the atoms. Most metals' empty p shells aren't projected on, so their neighbours' counts and shares take in part of that weight.", "The empty d shell of Sr is projected on for the shares, and not for the counts.", "The d shell of Sr is wide enough to take in part of the neighbours' states, so its weight at the Fermi level can be too high.", "These states are calculated without spin–orbit coupling, which would split Au 5d."], "values": {"filled_shells": {"Au 5d": {"electrons_per_atom": 9.8, "centre_eV": -4.55, "lower_mark_eV": -5.4, "upper_mark_eV": -3.7}, "Ge 4s": {"electrons_per_atom": 1.7, "centre_eV": -8.15, "lower_mark_eV": -9.4, "upper_mark_eV": -2.5}, "Ge 4p": {"electrons_per_atom": 3.7, "centre_eV": -2.08, "lower_mark_eV": -5.4, "upper_mark_eV": -0.3}}, "states_at_the_fermi_level_per_eV_per_atom": 0.43, "mean_states_per_eV_per_atom_in_ranges_from_the_fermi_level": {"−1.5 to 0 eV": 0.53, "−0.3 to 0 eV": 0.55, "0 to 0.3 eV": 0.35, "0 to 1.5 eV": 0.47}, "shares_at_the_fermi_level_percent": {"Ge 4p": 39, "Sr 4d": 33, "Au 5d": 8, "Ge 4s": 1, "the rest": 19}, "states_at_the_fermi_level_per_eV_per_atom_of_its_element": {"Sr 4d": 0.35, "Au 5d": 0.088, "Ge 4s": 0.013, "Ge 4p": 0.85}}, "structure": {"cell": {"a": 11.586, "b": 4.428, "c": 11.834, "beta": 115.45}, "sites": [["Sr", "4i", 0.0968, 0, 0.3977], ["Sr", "4i", 0.3043, 0, 0.8661], ["Au", "4i", 0.0377, 0, 0.9043], ["Au", "4i", 0.3744, 0, 0.3817], ["Ge", "4i", 0.4325, 0, 0.1841]], "relaxed_in": "r²SCAN", "starting_structure": "a calculated one from the Alexandria database"}, "ground_state": {"method": "r²SCAN", "program": "our DFT code", "energy_above_hull_meV_per_atom": 41, "magnetic_order": "none"}, "notes_on_the_results": {"notes": ["Within 1.5 eV of the Fermi level the density of states, per eV and atom and averaged over about 0.1 eV, is highest (0.75) at −0.55 eV. It stays above half of that from −1.33 to +0.08 eV. Within 1.5 eV of the Fermi level it is lowest (0.29) at the lower end of that range."]}, "run_times": {"this_property": ["Our DFT code, r²SCAN single point with density of states, 2 runs (10 atoms, 9×9×9 k-mesh, 16×16×16 k-mesh for the density of states): 2.1 to 3.5 min each on 16 vCPUs (AMD EPYC).", "Of these, the runs added for the analysis of the shells (methods run: r²SCAN) used 33 vCPU-minutes.", "Of these, the runs added for the analysis of the Fermi level (methods run: r²SCAN) used 57 vCPU-minutes.", "A calculation may also rest on runs that weren't added for it."]}}